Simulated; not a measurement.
{"formula": "Mg2Co5GeB2", "space_group": "P4/mbm", "property": "altermagnetism and spin splitting", "method": {"name": "r²SCAN", "program": "The DFT code and BoltzTraP2 26.3.1", "known_error": "Its classing of a given order agreed with a second analysis for all 137 antiferromagnets in our tests, and r²SCAN overstated the largest splitting by 40% in the one metal that we set against photoemission (Yang et al., arXiv:2405.12575)."}, "notes": ["The remaining notes are on the crystal's structure and ground state.", "r²SCAN puts the magnetic metals Cr, Fe and Co too low in energy beside many of their compounds, so one that has been made can seem unstable, most of all where that element is among its competing phases."], "caution": "Some of these results are doubtful; see the notes after them.", "values": {"is_altermagnet": true, "largest_spin_moment_within_a_sphere_μB": 0.44, "wave_type": "d", "mean_splitting_in_the_top_1_eV_of_filled_states_eV": 0.018, "mean_splitting_in_the_bottom_1_eV_of_empty_states_eV": 0.038, "largest_splitting_in_those_filled_states_eV": 0.181, "largest_spin_polarisation_of_a_current_percent": 13, "is_clearly_below_other_sorts_of_order": false, "best_other_order_less_best_altermagnet_meV_per_magnetic_atom": 0.2}, "structure": {"cell": {"a": 8.682, "c": 2.797}, "sites": [["Mg", "4g", 0.1753, 0.6753, 0], ["Co", "2c", 0, 0.5, 0.5], ["Co", "8j", 0.0699, 0.218, 0.5], ["Ge", "2a", 0, 0, 0], ["B", "4g", 0.378, 0.878, 0]], "relaxed_in": "r²SCAN", "starting_structure": "a calculated one from the Alexandria database"}, "ground_state": {"method": "r²SCAN", "program": "dft", "energy_above_hull_meV_per_atom": 25, "magnetic_order": "antiferromagnetic", "kind_of_order_is_decided_in_this_method": false}, "notes_on_the_results": {"notes": ["Those differ slightly, which adds to the error of any difference between the runs, and can by itself fail a check.", "In the calculated order, spins are opposed in all of the Co1–Co2 pairs at 2.52 Å and in none of the Co2–Co2 pairs at 2.60 Å. An element's sites are numbered as they come in the structure. The real crystal's pattern can be another.", "It is an altermagnet, of d-wave type. No translation or inversion takes one spin's atoms to the other's, but a fourfold rotation does. So the two spins' bands are split, with a sign that changes across two surfaces through Γ. Of the orders that were searched, the best that isn't an altermagnet lies within 4 meV per Co of it, which is too close to rank. That compares the best order of each sort on the structure and k-points of the search's rougher runs, and so leaves out what each gains by relaxing. An order that alternates from cell to cell is no altermagnet. For each of the 5 distinct ways to double the cell, the one that is most like this order was also run, with no atom moved from this order's own relaxed structure. The lowest of those, which alternates across the (100) planes, lies within 4 meV per Co of it, which is too close to rank. Of the others, 1 couldn't be compared, since it turned into an altermagnet as the electrons converged. The energy that is given for the best other order counts the lowest of the doubled cells too.", "The splittings leave out spin–orbit coupling, and are between each band and the same band of the other spin at its k-point. A mean splitting is over a mesh of 1,009 k-points that is skewed to keep off the planes where symmetry allows no splitting. The largest splitting found in the top 1 eV of the filled states is 0.18 eV, between −0.48 and −0.30 eV from the Fermi level, at a point near k = (0.37, 0.37, 0.33). Bands are paired in order of energy, which understates a splitting where they cross. By BoltzTraP2, at 300 K and with one relaxation time for both spins, a current is polarised by up to 13%, one way along [1 1 0] and the other way along [1 −1 0]. Here k is in the reciprocal axes of the conventional cell.", "The remaining notes are on the crystal's structure and ground state.", "The magnetic order is undecided, since the lowest states are too close to rank with confidence. DFT often gives a metal weak moments that the real one lacks, so this one's may not be real."]}, "run_times": {"this_property": ["r²SCAN single point with band energies, 2 runs (20 atoms, 384 k-points, bands at 252 k-points, spin-polarised): 51 to 96 s each on 16 vCPUs.", "BoltzTraP2, band interpolation and Boltzmann transport for one spin (20 atoms, 12 bands, 168 irreducible k-points): 3 s on 16 vCPUs (Intel Xeon).", "r²SCAN single point, 8 runs (spin-polarised): from 14 s (20 atoms, 320 k-points) to 2.8 min (40 atoms, 160 k-points) on 16 vCPUs, summing to 11 min.", "r²SCAN single point (40 atoms, 160 k-points, spin-polarised): 21 min on 16 vCPUs (Intel Xeon).", "Together these used 9.2 vCPU-hours."]}}